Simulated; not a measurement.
{"formula": "Ba2Ge5Si3O18", "space_group": "P-6", "property": "large polarons", "method": {"name": "r²SCAN, by Fröhlich's model and Feynman's solution of it, from the band masses, the Born charges and the vibrations at Γ", "program": "dft", "known_error": "In our tests on six simple semiconductors and halides, the electrons' coupling lay within 20% of the value that follows from measurements in five (listed by Devreese, arXiv:cond-mat/0004497) and was half of it in CuCl (whose measured phonon we took from memory), and holes, edges of d or f bands and compounds of Pb, Bi or Po weren't tested."}, "notes": ["Masses are in electron masses, at the polar phonons' energy from each band edge, and α is the Fröhlich coupling. The model leaves out short-range forces, which can trap a carrier whatever its α.", "The remaining notes are on the crystal's structure and ground state.", "The gap in r²SCAN is typically 20 to 30% too narrow, by our tests."], "caution": "Some of these results are doubtful; see the notes after them.", "values": {"electron_frohlich_coupling": 2.75, "electron_polaron_binding_meV": 152, "electron_polaron_mass_m_e": 0.86, "hole_frohlich_coupling": null, "hole_polaron_binding_meV": null, "hole_polaron_mass_m_e": null, "mean_longitudinal_polar_phonon_meV": 53}, "structure": {"cell": {"a": 6.692, "c": 9.763}, "sites": [["Ba", "2g", 0, 0, 0.2532], ["Ge", "2h", "1/3", "2/3", 0.2579], ["Ge", "3j", 0.4496, 0.0247, 0], ["Si", "3k", 0.457, 0.4153, 0.5], ["O", "3j", 0.3845, 0.2518, 0], ["O", "3k", 0.4105, 0.1481, 0.5], ["O", "6l", 0.0987, 0.6666, 0.3628], ["O", "6l", 0.1152, 0.4237, 0.1487]], "relaxed_in": "r²SCAN", "starting_structure": "a calculated one from the Materials Project"}, "ground_state": {"method": "r²SCAN", "program": "dft", "energy_above_hull_meV_per_atom": 12, "magnetic_order": "none"}, "notes_on_the_results": {"notes": ["ε∞ is 2.94 and ε₀ is 8.71, and 1/ε∞ − 1/ε₀, as a mean over directions, is 0.225. The longitudinal polar modes that screen most lie between 14 and 130 meV. One mean stands for them only roughly.", "Electrons, at Γ: the conductivity mass is 0.49, and α uses ⟨√m⟩² = 0.49. Summed over the polar modes, α is 2.75, and with a mean phonon of 53 meV the length √(ħ/2mω) is 12.1 Å. The polaron is bound by 152 meV, and its mass is 0.86.", "Holes, at M: the conductivity mass is 2.6, and α uses ⟨√m⟩² = 4.4. Summed over the polar modes, α is 8.01, and with a mean phonon of 54 meV the length √(ħ/2mω) is 4.0 Å. The polaron is bound by 529 meV, and its mass is 410. With the band's anisotropy, the coupling is taken to add to the polaron's mass as α = 10.68 would in a round band. By direction and band, the masses run from about 1.8 to 53 or more, so one mass stands for them only roughly. The polaron's binding and mass are unsure, since so strongly coupled a carrier may well trap itself and hop, which a large polaron's model doesn't describe. None of these numbers for the holes counts as a value, since in r²SCAN another valley at K, or a flat stretch of the band, lies within 0.05 eV of their edge, and the model leaves that out."]}, "run_times": {"this_property": ["r²SCAN DFPT Γ-point phonons, permittivity and Born charges with their ground state (28 atoms, 48 k-points, further k-points of its own for the field's response): 59 s on 16 vCPUs (AMD EPYC).", "r²SCAN single point with band energies, 2 runs (28 atoms, 48 k-points): 17 s (bands at 49 k-points) and 38 s (bands at 91 k-points) on 16 vCPUs.", "r²SCAN single point with band energies, 2 runs (28 atoms, 48 k-points, bands at 5 k-points): 14 to 16 s each on 4 vCPUs (AMD EPYC).", "Together these used 32 vCPU-minutes."]}}